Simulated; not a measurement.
{"formula": "Th2H2SeS2", "space_group": "R-3m", "property": "relaxed structure and formation energy", "method": {"name": "r²SCAN+rVV10", "program": "our DFT code", "known_error": "On layered crystals in our tests, it missed measured formation enthalpies by 0.08 eV per atom and volumes by 1.9% on average. Its competing phases and elements may have used any of our builds. Put on one zero, their energies agreed within 0.13 meV per atom in nine of ten, but about one magnetic run in fifty ended in another state."}, "notes": ["A learned potential took the relaxation's first steps, and DFT finished it. No distortion of lower symmetry was looked for, except any that an order of spins or orbitals brings, so the crystal may be unstable against one.", "The values with spin–orbit coupling rest on a further run, with no atom moved. All the others leave it out. In our tests on ThN and ThTe, the coupling raised the formation energy by 0.01 eV per atom in our DFT code, but by 0.06 and 0.03 in VASP.", "The hull is built from a list of measured and predicted phases of these elements, in the same method. Most of those were relaxed by a learned potential and then loosely by DFT, which in a few left the potential's cell as it was.", "In our tests the cohesive energies of Th to Cm missed by up to 1 eV per atom.", "The formation energy leaves out zero-point energy, which matters with so much hydrogen.", "Our list of phases has no other structure of this formula, so none was compared.", "Thorium has no stable isotope, so this crystal is radioactive.", "The gap in r²SCAN+rVV10 is typically 20 to 30% too narrow, by our tests."], "values": {"formation_energy_eV_per_atom": -1.663, "energy_above_hull_meV_per_atom": 43, "cohesive_energy_eV_per_atom": 5.41, "band_gap_eV": 2.94, "gap_is_direct": false, "least_direct_gap_eV": 3.01, "density_g_per_cm3": 7.05, "volume_Å3_per_atom": 20.49, "magnetic_order": "none", "formation_energy_with_spin_orbit_eV_per_atom": -1.662, "band_gap_with_spin_orbit_eV": 2.91, "least_direct_gap_with_spin_orbit_eV": 3.0, "dimensions_of_bonding": 2, "is_polar": false, "nearest_neighbours_Å": {"Th–H": 2.33, "Th–S": 2.77, "H–Se": 3.01}, "neighbours": {"Th": "3 H at 2.33 Å, 3 S at 2.77 Å and 3 Se at 3.14 Å", "H": "3 Th at 2.33 Å", "Se": "6 H at 3.01 Å and 6 Th at 3.14 Å", "S": "3 Th at 2.77 Å"}, "lowest_mixture_of_other_formulas": [{"formula": "ThH2S", "space_group": "Pmmn", "share_of_atoms": 0.571, "formation_energy_eV_per_atom": -1.297, "structure_is_from": "Alexandria"}, {"formula": "ThSeS", "space_group": "Pnma", "share_of_atoms": 0.429, "formation_energy_eV_per_atom": -2.25, "structure_is_by_analogy": true}], "energy_above_that_mixture_meV_per_atom": 43}, "structure": {"cell": {"a": 4.023, "c": 30.713}, "sites": [["Th", "6c", 0, 0, 0.2644], ["H", "6c", 0, 0, 0.3956], ["Se", "3a", 0, 0, 0], ["S", "6c", 0, 0, 0.1182]], "relaxed_in": "r²SCAN+rVV10", "before_relaxation": {"source": "a calculated one from the Alexandria database", "space_group": "R-3m", "cell": {"a": 4.034, "c": 32.38}, "sites": [["Th", "6c", 0, 0, 0.2678], ["H", "6c", 0, 0, 0.3926], ["Se", "3a", 0, 0, 0], ["S", "6c", 0, 0, 0.1122]]}}, "notes_on_the_results": {"notes": ["Through its 3 H, 3 Se and 3 S, Th shares faces with 6 Th, edges with 3 Th, and corners with 3 Th.", "The strongest bonds, judged by their lengths, form layers, and the shortest contact between those is S–S at 3.78 Å.", "The formation energy is relative to fcc Th, H₂ molecules, trigonal Se and orthorhombic S₈.", "No moments survive from a start with parallel spins.", "The band gap is indirect, from a point near k = (0.19, 0.19, 1.45) to Γ. The least direct gap lies at Γ. Here k is in the reciprocal axes of the conventional cell."]}, "run_times": {"relaxation_and_ground_state": ["The learned potential PET-MAD, first guess at the structure, which DFT may not use (7 atoms): 13 s on 4 vCPUs (AMD EPYC).", "Our DFT code, r²SCAN+rVV10 single point, 2 runs (7 atoms): 7 s (49 k-points) and 9 s (100 k-points, spin-polarised) on 4 vCPUs (Intel Xeon).", "Our DFT code, r²SCAN+rVV10 relaxation (7 atoms, 100 k-points, 8 steps): 25 s on 4 vCPUs (Intel Xeon).", "Our DFT code, r²SCAN+rVV10 relaxation (7 atoms, 338 k-points, 2 steps): 6 s on 16 vCPUs (Intel Xeon).", "Our DFT code, r²SCAN+rVV10 single point with band energies, 4 runs (7 atoms, 100 k-points): from 7 s (bands at 15 k-points) to 11 s (bands at 26 k-points) on 4 vCPUs (Intel Xeon), summing to 37 s.", "Our DFT code, r²SCAN+rVV10+SOC single point with band energies (7 atoms, 49 k-points, bands at 9 k-points): 11 s on 4 vCPUs (Intel Xeon).", "Together these used 8.4 vCPU-minutes."]}}